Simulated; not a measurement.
{"formula": "Sc3Fe2Sn4", "space_group": "C2/m", "property": "magnetic ground state among collinear orders", "method": {"name": "r²SCAN", "program": "dft", "known_error": "On metals of V to Ni other than oxides and halides in our tests, it told rightly whether a magnet has a net moment or is an antiferromagnet in 82 of 96, made strong magnets' net moments 14% too large on average, and gave moments to 13 of 22 that have no magnetic order. Its competing phases and elements may have used any of our builds. Put on one zero, their energies agreed within 0.13 meV per atom in nine of ten, but about one magnetic run in fifty ended in another state."}, "notes": ["The moments are spins alone, and a site's is that within a sphere whose radius is about 0.4 of its atom's shortest bond.", "A label such as Sc2 counts that element's sites, in the structure's order.", "The values with spin–orbit coupling rest on a further run, with no atom moved and the spins started along c. All the others leave it out.", "r²SCAN puts the magnetic metals Cr, Fe and Co too low in energy beside many of their compounds, so one that has been made can seem unstable, most of all where that element is among its competing phases.", "Plain r²SCAN's moments in the antiferromagnetic metals that we tested were about right where the measured ones are large, but 1 to 2 μB too high where those are about 2 μB or less. Plain r²SCAN also gives moments, small or large, to many metals that have no magnetic order."], "caution": "Some of these results are doubtful; see the notes after them.", "values": {"magnetic_order": "antiferromagnetic", "kind_of_order_is_decided_in_this_method": true, "net_moment_μB_per_formula_unit": 0.0, "site_moments_μB": {"Sc2": [0.13, -0.13], "Fe": [2.66, -2.66]}, "with_spin_orbit": {"sizes_of_spin_moments_μB": {"Fe": 2.66}}, "without_it_on_the_same_k_points": {"sizes_of_spin_moments_μB": {"Fe": 2.67}}, "list_of_orders": [{"order": "the ground state's order (spins opposed in none of the Fe–Fe pairs at 2.53 Å, all at 5.41 Å and all at 7.24 Å)", "energy_meV_per_magnetic_atom": -0.8}, {"order": "parallel spins", "energy_meV_per_magnetic_atom": 0}, {"order": "spins opposed in none of the Fe–Fe pairs at 2.53 Å, none at 5.41 Å and all at 7.24 Å", "energy_meV_per_magnetic_atom": 2.7}, {"order": "spins opposed in none of the Fe–Fe pairs at 2.53 Å, all at 5.41 Å and none at 7.24 Å", "energy_meV_per_magnetic_atom": 5.7}, {"order": "spins opposed in all of the Fe–Fe pairs at 2.53 Å, all at 5.41 Å and none at 7.24 Å", "energy_meV_per_magnetic_atom": 336}]}, "structure": {"cell": {"a": 11.69, "b": 4.138, "c": 8.246, "beta": 106.64}, "sites": [["Sc", "2a", 0, 0, 0], ["Sc", "4i", 0.3714, 0, 0.3134], ["Fe", "4i", 0.2872, 0, 0.5869], ["Sn", "4i", 0.069, 0, 0.3745], ["Sn", "4i", 0.3033, 0, 0.9164]], "relaxed_in": "r²SCAN", "starting_structure": "a guess, made by putting other elements into a structure that a learned potential had relaxed, and scaling its cell"}, "ground_state": {"method": "r²SCAN", "program": "dft", "energy_above_hull_meV_per_atom": 102}, "notes_on_the_results": {"notes": ["By their coarse meshes of k-points, the list's energies can be several meV off.", "The crystal's relaxation moved far from the starting structure.", "Spins are parallel out to 4.14 Å, and opposed in all of the Fe–Fe pairs at 5.56 Å and in all at 6.20 Å. The spins form (101) layers 1.4 Å apart, two up and two down.", "This is the lowest state found from 14 collinear starts. The list's distances and energies, per Fe, are from rougher runs with fewer k-points, on the structure relaxed from parallel spins. With the two compared states relaxed and with the full k-points, this state lies 5.0 meV per Fe below parallel spins. The list leaves out further states, from +64 up."]}}